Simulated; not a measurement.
{"material": "amorphous Si₃N₄", "defect": "Y in place of Si", "method": "These results are calculated by density functional theory, in the hybrid HSE06 unless a key names another functional. The film is modelled by 6 periodic cells, with no surface, which were chosen from 32 for a low energy, a wide gap and few dangling bonds. First learned NEP potentials quenched them from the melt at about 20 K/ps and a chosen density, with springs against gas molecules, and the learned PET-MAD-S 1.6 annealed those. r²SCAN then aged each by keeping whichever of over 100 local disturbances lowered it, and r²SCAN+rVV10 relaxed it to zero stress. Plain r²SCAN then relaxed its atoms once more. Each site is a random Si atom of a cell. The film only relaxes about the defect, and isn't melted or annealed with it, so an impurity that was there during growth may be bonded otherwise. Our plane-wave PAW DFT code relaxed each charge at fixed volume and spin, first in r²SCAN (500 eV) from distorted starts and from the neighbouring charges' structures, and then in HSE06 (450 eV) from the best of those, at Γ. Spin–orbit coupling and zero-point motion are left out. Charged cells have Kumagai and Oba's correction, and vertical levels that of Gake et al., both in our own code, with the film's dielectric constants from perturbation theory in r²SCAN, at Γ in one to three of its cells.", "known_error": "In our tests, mostly on vacancies, H and main-group guests in oxides and nitrides, a site's thermodynamic level in HSE06 moved by 0.05 eV in VASP at the same structures (root mean square), by 0.2 in a cell four times as large, and by 0.2 with 60% more starts, which moved a mean of six sites by 0.1. Most hardly moved, and a few by 1 eV or more. Those starts moved HSE06's vertical levels by 0.4 eV, and formation energies in both HSE06 and r²SCAN by 0.2, apart from two sites in Si₃N₄. Where we compared them, HSE06's gaps of such cells lay from about 1.5 eV under measured ones (SiO₂ and AlN) to about 1 over (Nb₂O₅), so whether a level near an edge is in a real film's gap isn't settled.", "check_against_measurements": "We found no measured level of an identified defect in an amorphous nitride. In HSE06, eleven vertical levels in amorphous oxides were 0.9 eV from measured absorption, photoemission and detrapping energies (root mean square), which misses our bar of 0.6, though an absorption also has the attraction that these leave out. The error in a change was 1.2 eV, against 2.1 for predicting none. HSE06's thermodynamic levels in two silicate glasses failed against redox potentials in melts: under 80% of pairs were in order, and changes were worse than predicting none. A melt compensates each charge and these cells don't, and the errors follow the defect's charge, by about 1 eV for each unit.", "definitions": "A level is the Fermi level at which two relaxed charges are equal in energy, whatever barrier lies between them. A vertical level keeps the atoms of its first charge, and has no attraction between electron and hole. Each method's edges are its own highest filled and lowest empty levels of the same cell with nothing added. They can be tail states, and they and the film's own traps can lie on the miscoordinated atoms that a fast quench leaves. U is the level at which a charge gains an electron less that at which it loses one. It is given only at sites where every carrier is on or beside the defect, and the spin on the Y changes in both steps with no bond between anions made or broken, so its mean needn't be the difference of the mean levels. A carrier counts as spread if under about half of it lies in a sphere of 15 atoms' volume. So small a cell can't hold a shallow, hydrogen-like state. A state with no unpaired electron is spin-restricted. Each method has its own state of each charge, which is the lowest that it found, except that one with a spread carrier has to be 0.7 eV lower to count, and one with a carrier trapped elsewhere 0.5 eV. Charges that weren't tried can be lower, as the film itself can trap further carriers. A bond is any contact within 0.45 Å of the covalent radii's sum that no third atom bridges at over 80°. Formation energies have the Fermi level at the method's own valence edge, and exchange atoms with hcp Y and Si. They leave out what the glass itself gained, where undoing the defect shows a gain. If the Y held all the change, its formal valence would be the charge plus 4. An atom's spin or share is that in its Voronoi cell.", "charges_tried": ["0", "−1"], "site": "1 of 6", "place_angstrom": [6.71, 3.36, 0.37], "bonds_of_the_Si_that_was_there_in_r2scan": "N at 1.74, N at 1.75, N at 1.75, N at 1.80 Å", "the_host_cells_atoms_by_number_of_bonds_in_r2scan": {"N": {"2": 2, "3": 59, "4": 3}, "Si": {"4": 47, "5": 1}}, "structure_before_relaxing_made_from_the_r2scan_host": {"lattice_angstrom": [[10.575, -0.064, 0.261], [-0.064, 10.598, 0.263], [0.263, 0.264, 11.013]], "positions_angstrom": {"N1": [5.86, 10.84, 11.1], "N2": [1.04, 10.21, 10.11], "N3": [1.37, 6.85, 0.72], "N4": [6.43, 2.37, 1.78], "N5": [6.8, 9.66, 8.43], "N6": [8.39, 6.2, 10.45], "N7": [9.11, 1.7, 3.11], "N8": [3.41, 5.21, 10.64], "N9": [2.42, 2.71, 6.55], "N10": [6.67, 8.37, 11.04], "N11": [2.14, 8.82, 8.37], "N12": [4.31, 4.57, 7.54], "N13": [10.57, 7.93, 3.21], "N14": [2.46, 6.14, 8.75], "N15": [5.8, 4.85, 0.33], "N16": [7.61, 4.13, 3.67], "N17": [10.26, 10.36, 1.89], "N18": [6.0, 1.8, 7.98], "N19": [4.03, 0.7, 6.29], "N20": [7.78, 2.88, 6.27], "N21": [1.61, 2.52, 3.01], "N22": [7.38, 2.46, 10.07], "N23": [0.66, 5.0, 5.82], "N24": [8.38, 9.47, 3.97], "N25": [6.26, 0.21, 5.34], "N26": [8.85, 6.24, 7.53], "N27": [10.48, 2.3, 5.57], "N28": [8.78, 1.52, 8.12], "N29": [8.35, 6.68, 4.36], "N30": [3.2, 0.76, 8.81], "N31": [2.04, 1.33, 0.42], "N32": [7.31, 10.53, 1.84], "N33": [10.16, 8.44, 5.83], "N34": [1.06, 0.19, 6.83], "N35": [1.49, 5.61, 3.24], "N36": [4.04, 6.52, 1.69], "N37": [0.43, 5.0, 10.42], "N38": [5.37, 7.15, 4.33], "N39": [10.44, 2.09, 10.45], "N40": [3.53, 3.65, 1.97], "N41": [6.86, 6.54, 2.11], "N42": [10.54, 3.8, 8.13], "N43": [7.3, 8.27, 6.18], "N44": [0.49, 6.99, 7.58], "N45": [6.46, 5.39, 5.93], "N46": [9.54, 5.72, 2.01], "N47": [3.12, 4.54, 4.73], "N48": [3.68, 8.89, 10.78], "N49": [2.29, 3.32, 9.22], "N50": [8.63, 10.54, 10.34], "N51": [7.07, 4.43, 8.45], "N52": [9.64, 9.11, 8.41], "N53": [4.94, 8.86, 2.1], "N54": [4.69, 2.59, 10.42], "N55": [8.99, 0.14, 5.95], "N56": [4.15, 0.78, 2.23], "N57": [5.3, 2.98, 5.49], "N58": [2.66, 7.0, 5.89], "N59": [3.76, 9.32, 4.57], "N60": [6.28, 6.78, 8.38], "N61": [2.3, 9.06, 2.24], "N62": [4.75, 8.52, 6.75], "N63": [8.3, 3.71, 0.99], "N64": [0.56, 10.64, 4.13], "Si65": [5.8, 1.62, 9.67], "Si66": [0.72, 9.53, 2.73], "Si67": [7.63, 9.87, 5.49], "Si68": [2.42, 4.09, 3.21], "Si69": [3.72, 9.75, 2.94], "Si70": [4.95, 8.96, 0.35], "Si71": [2.12, 7.3, 7.59], "Si72": [2.7, 9.78, 9.67], "Si73": [0.77, 0.85, 11.01], "Si74": [4.17, 4.9, 0.93], "Si75": [7.39, 2.81, 8.03], "Si76": [10.58, 10.13, 5.98], "Si77": [6.89, 6.89, 5.23], "Si78": [8.92, 1.62, 9.87], "Si79": [9.34, 8.07, 4.35], "Si80": [0.84, 3.38, 6.35], "Si81": [9.26, 5.02, 0.46], "Si82": [5.87, 5.29, 7.54], "Si83": [10.4, 5.42, 7.49], "Si84": [5.35, 7.23, 2.63], "Si85": [7.79, 5.95, 8.82], "Si86": [7.97, 2.89, 2.5], "Si87": [0.63, 3.56, 9.45], "Si88": [6.81, 3.87, 5.22], "Si89": [6.26, 8.34, 7.6], "Si90": [1.91, 5.74, 4.95], "Si91": [9.7, 7.76, 7.34], "Si92": [5.56, 1.5, 6.33], "Si93": [8.32, 10.19, 8.65], "Si94": [8.81, 0.06, 2.5], "Si95": [3.34, 4.7, 8.97], "Si96": [7.46, 9.94, 11.36], "Si97": [8.1, 5.7, 3.0], "Si98": [3.16, 2.06, 9.98], "Si99": [0.45, 6.52, 2.19], "Si100": [6.74, 6.39, 0.4], "Si101": [1.89, 6.0, 10.43], "Si102": [9.05, 1.78, 6.37], "Si103": [2.88, 2.01, 1.82], "Si104": [3.81, 3.69, 6.05], "Si105": [0.2, 1.76, 3.68], "Si106": [4.66, 10.0, 5.84], "Si107": [2.61, 1.06, 7.12], "Si108": [0.65, 9.73, 8.48], "Si109": [2.79, 7.73, 1.17], "Si110": [4.08, 7.78, 5.33], "Si111": [5.81, 0.81, 1.54], "Y112": [6.71, 3.36, 0.37]}}, "gap_in_hse06_ev": 4.44, "gap_in_r2scan_ev": 3.48, "levels": [{"charges": "0/−1", "above_valence_edge_in_hse06_ev": 0.63, "below_conduction_edge_in_hse06_ev": 3.81, "above_valence_edge_in_r2scan_ev": 0.38, "notes_on_hse06": ["Here the spin changes on the atoms beside the Y, and hardly on the Y itself."]}], "vertical_levels": [{"from_charge": "0", "to_charge": "−1", "above_valence_edge_in_hse06_ev": 1.74, "below_conduction_edge_in_hse06_ev": 2.7}], "states_in_hse06": [{"charge": "0", "unpaired_electrons": 1, "carriers": "on or beside the defect", "lowest_of_the_charges_tried_at_fermi_levels": "below 0.63 eV", "formation_energy_in_r2scan_ev": 0.02, "bonds_of_the_added_Y": "N at 2.14, N at 2.20, N at 2.25, N at 2.37, N at 2.43, N at 2.68, N at 2.88 Å", "atoms_with_most_spin": [{"atom": "N4", "spin": 0.75, "from_the_added_atom_angstrom": 2.4, "bonds": "Si at 1.71, Si at 1.78, Y at 2.43 Å"}, {"atom": "N32", "spin": 0.14, "from_the_added_atom_angstrom": 4.0, "bonds": "Si at 1.72, Si at 1.72, Si at 1.79 Å"}], "other_minima": [{"uncorrected_energy_over_this_in_hse06_ev": -0.24, "unpaired_electrons": 1, "carriers": "some trapped elsewhere in the film"}], "unpaired_electrons_tried_in_either_method": [1], "starts": {"HSE06": 3, "r²SCAN": 9}, "largest_force_ev_per_angstrom": 0.009, "relaxed_positions_of_atoms_that_moved_over_0.15_angstrom": {"N4": [6.5, 2.11, 2.05], "N6": [8.26, 6.08, 10.52], "N8": [3.17, 5.12, 10.76], "N15": [5.41, 5.45, 0.15], "N22": [7.45, 2.22, 9.82], "N28": [8.89, 1.41, 8.03], "N36": [3.86, 6.71, 1.87], "N53": [5.0, 9.0, 2.15], "N63": [8.38, 3.59, 1.08], "Si65": [5.83, 1.5, 9.57], "Si74": [3.97, 5.17, 0.98], "Si78": [9.0, 1.53, 9.77], "Si111": [5.79, 0.61, 1.64], "Y112": [6.36, 3.53, 0.1]}}, {"charge": "−1", "unpaired_electrons": 0, "lowest_of_the_charges_tried_at_fermi_levels": "above 0.63 eV", "formation_energy_in_r2scan_ev": 0.4, "correction_included_in_hse06_ev": 0.07, "bonds_of_the_added_Y": "N at 2.15, N at 2.21, N at 2.24, N at 2.30, N at 2.41, N at 2.75, N at 2.88 Å", "unpaired_electrons_tried_in_either_method": [0], "starts": {"HSE06": 1, "r²SCAN": 6}, "largest_force_ev_per_angstrom": 0.013, "relaxed_positions_of_atoms_that_moved_over_0.15_angstrom": {"N4": [6.43, 2.28, 2.08], "N6": [8.25, 6.1, 10.51], "N8": [3.16, 5.11, 10.74], "N15": [5.39, 5.45, 0.14], "N22": [7.45, 2.23, 9.83], "N28": [8.89, 1.4, 8.05], "N36": [3.81, 6.64, 1.89], "N63": [8.42, 3.62, 1.08], "Si74": [3.96, 5.14, 0.97], "Si100": [6.64, 6.52, 0.4], "Y112": [6.38, 3.54, 0.16]}}]}